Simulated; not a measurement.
{"formula": "HoCd2", "space_group": "P6/mmm", "property": "plasma frequency and Fermi velocity", "method": {"name": "r²SCAN", "program": "Our DFT code and BoltzTraP2 26.3.1", "known_error": "In our tests on 28 metals, its plasma frequencies missed the measured ones by 13% in the median and were mostly too high, most of all in the magnets Fe and FeSn, at 1.7 and 2.6 times the measured."}, "notes": ["BoltzTraP2 interpolated the bands from 560 irreducible k-points. The sums over the Fermi surface are at 300 K, without spin–orbit coupling. The plasma frequency is Drude's, unscreened. All electrons are taken to have one mean free path λ, which isn't calculated. Correlations that make electrons heavier are left out.", "The remaining notes are on the crystal's structure and ground state.", "Ho is calculated as trivalent, with its 4f electrons held in the core, so their moment and levels are left out. Its PAW file is pslibrary's, regenerated with an added f projector that was set by agreement with VASP."], "caution": "The crystal's structure or ground state is in some doubt; see the notes after the results.", "structure": {"cell": {"a": 4.887, "c": 3.447}, "sites": [["Ho", "1a", 0, 0, 0], ["Cd", "2d", "1/3", "2/3", 0.5]], "relaxed_in": "r²SCAN", "starting_structure": "a calculated one from the Materials Project"}, "values": {"plasma_frequency_eV": 5.54, "rms_fermi_velocity_1e5_m_per_s": 6.64, "resistivity_times_mean_free_path_1e-16_ohm_m2": 11.4, "lowest_plasma_frequency_eV": 4.92, "highest_plasma_frequency_eV": 6.61, "resistivity_times_mean_free_path_along_best_axis_1e-16_ohm_m2": 7.82, "resistivity_times_mean_free_path_along_worst_axis_1e-16_ohm_m2": 14.8}, "ground_state": {"method": "r²SCAN", "program": "our DFT code", "energy_above_hull_meV_per_atom": 0, "magnetic_order_without_4f_moments": "none"}, "notes_on_the_results": {"notes": ["The plasma frequency is 4.92 eV in the ab plane and 6.61 along c, with a root mean square of 5.54. On their own k-mesh, these sums have 0.63 states per eV and atom at the Fermi level.", "The resistivity times λ is 14.8 × 10⁻¹⁶ Ω m² in the ab plane and 7.82 along c, with a harmonic mean of 11.4.", "The remaining notes are on the crystal's structure and ground state.", "Learned potentials relaxed some other structures of this formula and put them higher, and DFT didn't calculate them, so one may still be lower."]}, "run_times": {"this_property": ["Our DFT code, r²SCAN single point with band energies, 5 runs (3 atoms, 768 k-points): from 7 s (bands at 112 k-points) to 11 s (bands at 320 k-points) on 4 vCPUs (AMD EPYC), summing to 48 s.", "BoltzTraP2, band interpolation and Boltzmann transport, 3 runs (3 atoms, 4 bands): from 8 s (112 irreducible k-points) to 12 s (240 irreducible k-points) on 4 vCPUs (AMD EPYC), summing to 31 s.", "Together these used 5.3 vCPU-minutes."]}}